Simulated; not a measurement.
{"formula": "Ag2O", "space_group": "Ibam", "property": "spin–orbit splittings at the band edges", "method": {"name": "r²SCAN with spin–orbit coupling", "program": "dft", "known_error": "In our tests on 11 semiconductors with no atom heavier than tellurium, r²SCAN's split-off energies were typically 5% under the measured ones (in Carrier and Wei, arXiv:cond-mat/0403409), while its gaps are usually too narrow, and its spin splittings have had only one test against measurement (Sakano et al., arXiv:1205.3005)."}, "notes": ["The bands, and so the gap, were made self-consistent with spin–orbit coupling, with no atom moved.", "The crystal has an inversion, which with time reversal keeps every level twofold, so no band's spins are split.", "Coordinates of k are in the reciprocal axes of the conventional cell.", "The remaining notes are on the crystal's structure and ground state.", "r²SCAN puts Cu's and Ag's filled d levels too high, so such a compound's gap is typically 0.8 to 1.5 eV too narrow, and can close."], "values": {"r²SCAN_gap_without_the_coupling_eV": 0.3, "r²SCAN_gap_with_the_coupling_eV": 0.3, "valence_top_at": "zone-boundary point k = (0, 1, 0)", "conduction_bottom_at": "Γ", "valence_spin_splitting_meV": 0, "valence_spin_splitting_coefficient_α_eV_Å": 0, "conduction_spin_splitting_meV": 0, "conduction_spin_splitting_coefficient_α_eV_Å": 0}, "measured": ["Measured on Ag2O (Pn-3m): band gap 1.2 eV (300 K).", "Measured on Ag2O (Pn-3m): band gap 1.2 eV (approximate value)."], "structure": {"cell": {"a": 6.641, "b": 9.551, "c": 6.255}, "sites": [["Ag", "4a", 0, 0, 0.25], ["Ag", "4d", 0.5, 0, 0], ["Ag", "8e", 0.25, 0.25, 0.25], ["O", "8j", 0.2241, 0.1057, 0]], "relaxed_in": "r²SCAN", "starting_structure": "a calculated one from the Materials Project"}, "ground_state": {"method": "r²SCAN", "program": "dft", "energy_above_hull_meV_per_atom": 16, "magnetic_order": "none"}, "notes_on_the_results": {"notes": ["Without the coupling, neither edge is a threefold level that lies clear of the other bands, so no split-off energy is given.", "The remaining notes are on the crystal's structure and ground state.", "The crystal lies 16 meV per atom above another structure of this formula, a measured one (COD 1010486) in space group Pn-3m."]}, "run_times": {"this_property": ["r²SCAN+SOC single point with band energies (12 atoms, 72 k-points, with a search for the band edges over many further k-points): 14 s on 16 vCPUs (Intel Xeon)."]}}